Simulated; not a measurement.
{"formula": "Mg4Cu", "space_group": "I4/m", "property": "plasma frequency and Fermi velocity", "method": {"name": "r²SCAN", "program": "The DFT code and BoltzTraP2 26.3.1", "known_error": "In our tests on 28 metals, its plasma frequencies missed the measured ones by 13% in the median and were mostly too high, most of all in the magnets Fe and FeSn, at 1.7 and 2.6 times the measured."}, "notes": ["BoltzTraP2 interpolated the bands from 2129 irreducible k-points. The sums over the Fermi surface are at 300 K, without spin–orbit coupling. The plasma frequency is Drude's, unscreened. All electrons are taken to have one mean free path λ, which isn't calculated. Correlations that make electrons heavier are left out."], "values": {"plasma_frequency_eV": 6.75, "rms_fermi_velocity_1e5_m_per_s": 10.7, "resistivity_times_mean_free_path_1e-16_ohm_m2": 12.1, "lowest_plasma_frequency_eV": 6.34, "highest_plasma_frequency_eV": 6.94, "resistivity_times_mean_free_path_along_best_axis_1e-16_ohm_m2": 11.4, "resistivity_times_mean_free_path_along_worst_axis_1e-16_ohm_m2": 13.8}, "structure": {"cell": {"a": 7.815, "c": 3.184}, "sites": [["Mg", "8h", 0.229, 0.4219, 0], ["Cu", "2a", 0, 0, 0]], "relaxed_in": "r²SCAN", "starting_structure": "a calculated one from the Alexandria database"}, "ground_state": {"method": "r²SCAN", "program": "dft", "energy_above_hull_meV_per_atom": 44, "magnetic_order": "none"}, "notes_on_the_results": {"notes": ["The plasma frequency is 6.94 eV in the ab plane and 6.34 along c, with a root mean square of 6.75. On their own k-mesh, these sums have 0.30 states per eV and atom at the Fermi level.", "The resistivity times λ is 11.4 × 10⁻¹⁶ Ω m² in the ab plane and 13.8 along c, with a harmonic mean of 12.1."]}, "run_times": {"this_property": ["r²SCAN single point with band energies, 5 runs (5 atoms, 648 k-points): from 12 s (bands at 143 k-points) to 18 s (bands at 320 k-points) on 4 vCPUs (AMD EPYC), summing to 76 s.", "r²SCAN single point with band energies, 2 runs (5 atoms, 648 k-points): 10 s (bands at 791 k-points) and 13 s (bands at 2,129 k-points) on 16 vCPUs (AMD EPYC).", "BoltzTraP2, band interpolation and Boltzmann transport, 4 runs (5 atoms, 3 bands): from 6 s (143 irreducible k-points) to 24 s (2,129 irreducible k-points) on 4 vCPUs (AMD EPYC), summing to 46 s.", "Together these used 14 vCPU-minutes."]}}